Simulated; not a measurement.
{"formula": "Ba8Fe3N8", "space_group": "C2/m", "property": "orbital make-up of the electronic states", "method": {"name": "r²SCAN, with Löwdin's projections of the states", "program": "our DFT code", "known_error": "In our tests on 61 crystals, our DFT code and VASP agreed within 0.05 eV on a centre and 1 point on a share nine times in ten, but another choice of orbitals often changes a share by 10 to 60% of itself, and typically moves a centre by 0.1 eV, or by 0.3 for an early metal's d and 0.7 for a metal's p."}, "notes": ["Our DFT code projects the states on free atoms' orbitals, made orthogonal by Löwdin's method, and our own script averages over energy, so counts and shares are approximate.", "A shell's centre is the mean energy of the middle 80% of its filled states, over all its element's atoms, and its marks are the means around their 10% and 90% points. Its count includes its share of the bonds, so a formally empty shell has one too.", "What a shell has below the lowest energy that is counted, as in the 2s bands of N, O and F, is left out, so its count can be short.", "Energies are from the Fermi level, and states are counted down to −12 eV, or −17 for Ba 5p. A shell may have gaps between its marks, so its centre is a mean and needn't be a level. Weight in a distant band can pull a mark far out, and the centre too.", "Densities of states are of both spins, and are converged to about 5%, except beside narrow peaks and in dips. Those at the Fermi level are averaged over about 0.1 eV, so beside a steep edge they take in its tail.", "The rest of the states lies in shells that aren't named, such as most elements' outer s, or in no orbital, as between the atoms. Most metals' empty p shells aren't projected on, so their neighbours' counts and shares take in part of that weight.", "The empty d shell of Ba is projected on for the shares, and not for the counts.", "The d shell of Ba is wide enough to take in part of the neighbours' states, so its weight at the Fermi level can be too high.", "These states are calculated without spin–orbit coupling, which would split Ba 5p.", "The remaining notes are on the crystal's structure and ground state.", "A non-collinear magnetic order, of which none was calculated, may be lower.", "r²SCAN can give a metal moments that are too large, or that the real one lacks, and can choose the wrong order.", "r²SCAN puts the magnetic metals Cr, Fe and Co too low in energy beside many of their compounds, so this crystal's energy above the hull may be too high."], "caution": "The crystal's structure or ground state is in some doubt; see the notes after the results.", "values": {"filled_shells": {"Ba 5p": {"electrons_per_atom": 6.0, "centre_eV": -13.71, "lower_mark_eV": -15.0, "upper_mark_eV": -12.8}, "Fe 3d": {"electrons_per_atom": 6.3, "centre_eV": -3.49, "lower_mark_eV": -5.2, "upper_mark_eV": -1.1}, "N 2p": {"electrons_per_atom": 4.4, "centre_eV": -3.18, "lower_mark_eV": -4.8, "upper_mark_eV": -1.5}}, "states_at_the_fermi_level_per_eV_per_atom": 0.17, "mean_states_per_eV_per_atom_in_ranges_from_the_fermi_level": {"−1.5 to 0 eV": 0.28, "−0.3 to 0 eV": 0.14, "0 to 0.3 eV": 0.32, "0 to 1.5 eV": 0.58}, "shares_at_the_fermi_level_percent": {"Ba 5d": 48, "Fe 3d": 22, "N 2p": 17, "the rest": 12}, "states_at_the_fermi_level_per_eV_per_atom_of_its_element": {"Ba 5d": 0.2, "Fe 3d": 0.24, "N 2p": 0.07}}, "structure": {"cell": {"a": 19.754, "b": 5.68, "c": 7.822, "beta": 106.16}, "sites": [["Ba", "4i", 0.097, 0, 0.4582], ["Ba", "4i", 0.1672, 0, 0.9649], ["Ba", "4i", 0.2986, 0, 0.6954], ["Ba", "4i", 0.4697, 0, 0.2336], ["Fe", "2a", 0, 0, 0], ["Fe", "4i", 0.3127, 0, 0.2962], ["N", "4i", 0.0222, 0, 0.7875], ["N", "4i", 0.2302, 0, 0.3312], ["N", "4i", 0.3204, 0, 0.0844], ["N", "4i", 0.3877, 0, 0.4752]], "relaxed_in": "r²SCAN", "starting_structure": "a calculated one from the Materials Project"}, "ground_state": {"method": "r²SCAN", "program": "our DFT code", "energy_above_hull_meV_per_atom": 38, "magnetic_order": "antiferromagnetic"}, "notes_on_the_results": {"notes": ["Within 1.5 eV of the Fermi level the density of states, per eV and atom and averaged over about 0.1 eV, is highest (1.05) at +1.10 eV. Unaveraged, it is under 0.002, as in a gap or a very light band, from about −0.68 to −0.43 eV.", "The remaining notes are on the crystal's structure and ground state.", "In its magnetic order, a distortion strains the crystal by up to 0.3% and shifts atoms by up to 0.02 Å, which is averaged out in the structure that is given.", "The ground state's bands, in r²SCAN, touch or overlap only slightly, and that functional can close a real gap."]}, "run_times": {"this_property": ["Our DFT code, r²SCAN single point with density of states, 2 runs (38 atoms, 80 k-points, 378-point k-mesh for the density of states, spin-polarised): 15 to 29 min each on 16 vCPUs (Intel Xeon).", "Of these, the runs added for the analysis of the shells (methods run: r²SCAN) used 7.8 vCPU-hours.", "Of these, the runs added for the analysis of the Fermi level (methods run: r²SCAN) used 4.1 vCPU-hours.", "A calculation may also rest on runs that weren't added for it."]}}